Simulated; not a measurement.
{"series": "The ions of ReBrₙ, in the gas", "what_changes": "the number of Br ligands, n", "about": "These values are gathered from the members' own records, and the series may have further members that aren't given here. A pair of members is compared in the methods that have both. The methods disagree on it if two put it in opposite orders, each by more than any stated margin, and it's otherwise too close to tell if one is within that margin. Signs are counted likewise. A percentage is null where the mean size is within the margin. Agreement between methods doesn't show that they're right.", "quantities": [{"quantity": "the vertical ionisation energy, in eV", "methods_and_checks": ["Single points in PySCF, in a triple-zeta basis with diffuse functions (quadruple zeta for CCSD(T)), on ωB97X-D3(BJ) structures, with a shared spin–orbit shift and, unless the value is vertical, zero-point energy. A member may never have been made. The check that follows covers only the members that are marked as within it. On 24 measured vertical ionisation energies of transition metals' compounds (d⁰ and d¹⁰ halides and oxides, metallocenes and two carbonyls), ωB97M-V is off by a mean of 0.22 eV (2.3%), which passes the limit of 5% that was set beforehand, as do its trends."], "members": [{"member": "ReBr", "note": "The methods disagree on the spin of ReBr: the quintet is lower in ωB97M-V, by up to 0.07 eV. The relaxed ReBr is taken as the septet in every method.", "ωB97M-V": 7.89, "PBE0-D3(BJ)": 7.86, "r²SCAN-D4": 7.91, "B2GP-PLYP-D3(BJ)": 7.81, "CCSD(T)": 7.92}, {"member": "ReBr2", "ωB97M-V": 9.19, "PBE0-D3(BJ)": 8.97, "r²SCAN-D4": 8.79, "B2GP-PLYP-D3(BJ)": 9.0, "CCSD(T)": 9.05}, {"member": "ReBr3", "ωB97M-V": 8.66, "PBE0-D3(BJ)": 8.44, "r²SCAN-D4": 8.26, "B2GP-PLYP-D3(BJ)": 8.31, "CCSD(T)": 8.47}, {"member": "ReBr4", "ωB97M-V": 8.5, "PBE0-D3(BJ)": 8.22, "r²SCAN-D4": 7.95, "B2GP-PLYP-D3(BJ)": 7.99, "CCSD(T)": 8.23}, {"member": "ReBr5", "note": "ωB97M-V is 0.40 eV from CCSD(T) for this value, so the main value is unsure. In the reference determinant of B2GP-PLYP-D3(BJ), ReBr5⁺ at the neutral's structure is a mixture of spins (⟨S²⟩ is 1.23, against 0.75 for a pure doublet), which makes B2GP-PLYP-D3(BJ) less sure.", "ωB97M-V": 9.22, "PBE0-D3(BJ)": 8.8, "r²SCAN-D4": 8.51, "B2GP-PLYP-D3(BJ)": 8.71, "CCSD(T)": 8.82}], "agreement": {"margin": 0.05, "all methods": {"on_each_member's_sign": {"agree": 5, "disagree": 0}, "on_each_pair's_order": {"agree": 8, "disagree": 0, "too_close_to_tell": 2}}, "PBE0-D3(BJ) against ωB97M-V": {"on_each_member's_sign": {"agree": 5, "disagree": 0}, "on_each_pair's_order": {"agree": 9, "disagree": 0, "too_close_to_tell": 1}, "mean_difference": -0.234, "mean_absolute_difference_as_percent_of_the_mean_size": 2.7, "mean_absolute_difference_in_changes_between_members_as_percent_of_their_mean_size": 25.1}, "r²SCAN-D4 against ωB97M-V": {"on_each_member's_sign": {"agree": 5, "disagree": 0}, "on_each_pair's_order": {"agree": 8, "disagree": 0, "too_close_to_tell": 2}, "mean_difference": -0.408, "mean_absolute_difference_as_percent_of_the_mean_size": 4.8, "mean_absolute_difference_in_changes_between_members_as_percent_of_their_mean_size": 48.1}, "B2GP-PLYP-D3(BJ) against ωB97M-V": {"on_each_member's_sign": {"agree": 5, "disagree": 0}, "on_each_pair's_order": {"agree": 9, "disagree": 0, "too_close_to_tell": 1}, "mean_difference": -0.328, "mean_absolute_difference_as_percent_of_the_mean_size": 3.8, "mean_absolute_difference_in_changes_between_members_as_percent_of_their_mean_size": 35.2}, "CCSD(T) against ωB97M-V": {"on_each_member's_sign": {"agree": 5, "disagree": 0}, "on_each_pair's_order": {"agree": 9, "disagree": 0, "too_close_to_tell": 1}, "mean_difference": -0.194, "mean_absolute_difference_as_percent_of_the_mean_size": 2.4, "mean_absolute_difference_in_changes_between_members_as_percent_of_their_mean_size": 29.6}}}, {"quantity": "the adiabatic ionisation energy, in eV", "methods_and_checks": ["Single points in PySCF, in a triple-zeta basis with diffuse functions (quadruple zeta for CCSD(T)), on ωB97X-D3(BJ) structures, with a shared spin–orbit shift and, unless the value is vertical, zero-point energy. A member may never have been made. Each ion has the lowest form that any start reached. Other isomers weren't searched for, and may lie lower. The check that follows covers only the members that are marked as within it. On 23 measured adiabatic ionisation energies of transition metals' compounds (small oxides, carbonyls, Cp compounds and three monofluorides), ωB97M-V is off by a mean of 0.22 eV (2.9%), which passes the limit of 5% that was set beforehand, as do its trends."], "members": [{"member": "ReBr", "note": "The methods disagree on the spin of ReBr: the quintet is lower in ωB97M-V, by up to 0.07 eV. The relaxed ReBr is taken as the septet in every method.", "ωB97M-V": 7.62, "PBE0-D3(BJ)": 7.58, "r²SCAN-D4": 7.61, "B2GP-PLYP-D3(BJ)": 7.54, "CCSD(T)": 7.71}, {"member": "ReBr2", "ωB97M-V": 8.73, "PBE0-D3(BJ)": 8.62, "r²SCAN-D4": 8.48, "B2GP-PLYP-D3(BJ)": 8.57, "CCSD(T)": 8.79}, {"member": "ReBr3", "ωB97M-V": 8.11, "PBE0-D3(BJ)": 7.93, "r²SCAN-D4": 7.77, "B2GP-PLYP-D3(BJ)": 7.81, "CCSD(T)": 8.03}, {"member": "ReBr4", "ωB97M-V": 8.02, "PBE0-D3(BJ)": 7.76, "r²SCAN-D4": 7.55, "B2GP-PLYP-D3(BJ)": 7.58, "CCSD(T)": 7.86}, {"member": "ReBr5", "ωB97M-V": 9.18, "PBE0-D3(BJ)": 8.86, "r²SCAN-D4": 8.68, "B2GP-PLYP-D3(BJ)": 8.59, "CCSD(T)": 8.89}], "agreement": {"margin": 0.05, "all methods": {"on_each_member's_sign": {"agree": 5, "disagree": 0}, "on_each_pair's_order": {"agree": 8, "disagree": 1, "too_close_to_tell": 1}}, "PBE0-D3(BJ) against ωB97M-V": {"on_each_member's_sign": {"agree": 5, "disagree": 0}, "on_each_pair's_order": {"agree": 10, "disagree": 0}, "mean_difference": -0.182, "mean_absolute_difference_as_percent_of_the_mean_size": 2.2, "mean_absolute_difference_in_changes_between_members_as_percent_of_their_mean_size": 18.5}, "r²SCAN-D4 against ωB97M-V": {"on_each_member's_sign": {"agree": 5, "disagree": 0}, "on_each_pair's_order": {"agree": 9, "disagree": 1}, "mean_difference": -0.314, "mean_absolute_difference_as_percent_of_the_mean_size": 3.8, "mean_absolute_difference_in_changes_between_members_as_percent_of_their_mean_size": 31.3}, "B2GP-PLYP-D3(BJ) against ωB97M-V": {"on_each_member's_sign": {"agree": 5, "disagree": 0}, "on_each_pair's_order": {"agree": 8, "disagree": 0, "too_close_to_tell": 2}, "mean_difference": -0.314, "mean_absolute_difference_as_percent_of_the_mean_size": 3.8, "mean_absolute_difference_in_changes_between_members_as_percent_of_their_mean_size": 33.9}, "CCSD(T) against ωB97M-V": {"on_each_member's_sign": {"agree": 5, "disagree": 0}, "on_each_pair's_order": {"agree": 10, "disagree": 0}, "mean_difference": -0.076, "mean_absolute_difference_as_percent_of_the_mean_size": 1.6, "mean_absolute_difference_in_changes_between_members_as_percent_of_their_mean_size": 25.6}}}, {"quantity": "the adiabatic electron affinity, in eV", "methods_and_checks": ["Single points in PySCF, in a triple-zeta basis with diffuse functions (quadruple zeta for CCSD(T)), on ωB97X-D3(BJ) structures, with a shared spin–orbit shift and, unless the value is vertical, zero-point energy. A member may never have been made. Each ion has the lowest form that any start reached. Other isomers weren't searched for, and may lie lower. The check that follows covers only the members that are marked as within it. On 36 measured adiabatic electron affinities of transition metals' compounds (mostly oxides and carbonyls, with only two halides), ωB97M-V is off by a mean of 0.20 eV (9.8%), which passes the limit of 12% that was set beforehand, as do its trends."], "members": [{"member": "ReBr", "note": "The methods disagree on the spin of ReBr: the quintet is lower in ωB97M-V, by up to 0.07 eV. The relaxed ReBr is taken as the septet in every method.", "ωB97M-V": 2.05, "PBE0-D3(BJ)": 1.69, "r²SCAN-D4": 1.61, "B2GP-PLYP-D3(BJ)": 1.94, "CCSD(T)": 1.92}, {"member": "ReBr2", "ωB97M-V": 2.49, "PBE0-D3(BJ)": 2.09, "r²SCAN-D4": 1.97, "B2GP-PLYP-D3(BJ)": 2.35, "CCSD(T)": 2.3}, {"member": "ReBr3", "ωB97M-V": 2.7, "PBE0-D3(BJ)": 2.5, "r²SCAN-D4": 2.35, "B2GP-PLYP-D3(BJ)": 2.48, "CCSD(T)": 2.68}, {"member": "ReBr4", "ωB97M-V": 3.67, "PBE0-D3(BJ)": 3.41, "r²SCAN-D4": 3.22, "B2GP-PLYP-D3(BJ)": 3.31, "CCSD(T)": 3.61}, {"member": "ReBr5", "ωB97M-V": 4.09, "PBE0-D3(BJ)": 3.77, "r²SCAN-D4": 3.6, "B2GP-PLYP-D3(BJ)": 3.64, "CCSD(T)": 3.95}], "agreement": {"margin": 0.05, "all methods": {"on_each_member's_sign": {"agree": 5, "disagree": 0}, "on_each_pair's_order": {"agree": 10, "disagree": 0}}, "PBE0-D3(BJ) against ωB97M-V": {"on_each_member's_sign": {"agree": 5, "disagree": 0}, "on_each_pair's_order": {"agree": 10, "disagree": 0}, "mean_difference": -0.308, "mean_absolute_difference_as_percent_of_the_mean_size": 10.3, "mean_absolute_difference_in_changes_between_members_as_percent_of_their_mean_size": 9.5}, "r²SCAN-D4 against ωB97M-V": {"on_each_member's_sign": {"agree": 5, "disagree": 0}, "on_each_pair's_order": {"agree": 10, "disagree": 0}, "mean_difference": -0.45, "mean_absolute_difference_as_percent_of_the_mean_size": 15.0, "mean_absolute_difference_in_changes_between_members_as_percent_of_their_mean_size": 7.4}, "B2GP-PLYP-D3(BJ) against ωB97M-V": {"on_each_member's_sign": {"agree": 5, "disagree": 0}, "on_each_pair's_order": {"agree": 10, "disagree": 0}, "mean_difference": -0.256, "mean_absolute_difference_as_percent_of_the_mean_size": 8.5, "mean_absolute_difference_in_changes_between_members_as_percent_of_their_mean_size": 17.1}, "CCSD(T) against ωB97M-V": {"on_each_member's_sign": {"agree": 5, "disagree": 0}, "on_each_pair's_order": {"agree": 10, "disagree": 0}, "mean_difference": -0.108, "mean_absolute_difference_as_percent_of_the_mean_size": 3.6, "mean_absolute_difference_in_changes_between_members_as_percent_of_their_mean_size": 8.0}}}, {"quantity": "the peak of the total cross section for ionisation by electrons, in Å²", "methods_and_checks": ["The binary-encounter-Bethe (BEB) model, on PySCF's Hartree–Fock orbitals with its threshold moved to DFT's ionisation energy, or on G₀W₀'s levels from ωB97X-D3(BJ). Both have core potentials beyond Ne. On 1 measured peak cross section of a transition metal's compound, BEB on Hartree–Fock's levels is off by 0.30 Å² (2.0%), but that is too few to judge."], "members": [{"member": "ReBr", "note": "The methods disagree on the spin of ReBr: the quintet is lower in ωB97M-V, by up to 0.07 eV. The relaxed ReBr is taken as the septet in every method.", "BEB on Hartree–Fock's levels": 9.63, "BEB on G₀W₀'s levels": 10.8}, {"member": "ReBr2", "BEB on Hartree–Fock's levels": 12.9, "BEB on G₀W₀'s levels": 14.6}, {"member": "ReBr3", "BEB on Hartree–Fock's levels": 15.9, "BEB on G₀W₀'s levels": 18.5}, {"member": "ReBr4", "BEB on Hartree–Fock's levels": 19.1, "BEB on G₀W₀'s levels": 22.7}, {"member": "ReBr5", "BEB on Hartree–Fock's levels": 23.1, "BEB on G₀W₀'s levels": 27.3}], "agreement": {"BEB on G₀W₀'s levels against BEB on Hartree–Fock's levels": {"on_each_member's_sign": {"agree": 5, "disagree": 0}, "on_each_pair's_order": {"agree": 10, "disagree": 0}, "mean_difference": 2.65, "mean_absolute_difference_as_percent_of_the_mean_size": 16.5, "mean_absolute_difference_in_changes_between_members_as_percent_of_their_mean_size": 24.0}}}, {"quantity": "the mean static electronic polarisability, in Å³", "methods_and_checks": ["ωB97M-V without its VV10 term, in PySCF, with all electrons in x2c-TZVPPall and diffuse functions. The polarisability is the electronic part alone, from the dipole in small static fields. The check that follows covers only the members that are marked as within it. On 16 measured polarisabilities (of hydrides, halides, three metallocenes and OsO4), ωB97M-V is off by a mean of 0.31 Å³ (3.6%), which passes the limit of 6% that was set beforehand, as do its trends."], "members": [{"member": "ReBr", "note": "The methods disagree on the spin of ReBr: the quintet is lower in ωB97M-V, by up to 0.07 eV. The relaxed ReBr is taken as the septet in every method.", "ωB97M-V": 10.8}, {"member": "ReBr2", "ωB97M-V": 12.8}, {"member": "ReBr3", "ωB97M-V": 16.1}, {"member": "ReBr4", "ωB97M-V": 20.0}, {"member": "ReBr5", "ωB97M-V": 23.9}]}]}